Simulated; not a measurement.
{"series": "direct exchange between the top two layers, as the cover changes (dopant: C; crystal: Si; face: (001)-2×1; strain: strained by −1.5% in its plane)", "what_changes": "the cover", "about": "These values are gathered from the members' own records, and the series may have further members that aren't given here. A pair of members is compared in the methods that have both. The methods disagree on it if two put it in opposite orders, each by more than any stated margin, and it's otherwise too close to tell if one is within that margin. Signs are counted likewise. A percentage is null where the mean size is within the margin. Agreement between methods doesn't show that they're right.", "quantities": [{"quantity": "the barrier from the lowest earlier minimum on the surface to the saddle, in eV", "methods_and_checks": [{"for": ["Cl", "none"], "about": "Plane-wave PAW DFT on slabs in the DFT code, with no zero-point terms. A learned potential proposed the structures, r²SCAN+rVV10 converged them, and any other method is a single point on those. This sort of step hasn't been checked against measurements. Where 17 of our saddles' energies from the gas were set against experiments, mostly for small molecules on silicon and metals, r²SCAN+rVV10 was off by 0.38 eV on average (70% of their mean size), and too low in 16. On the same structures the error was 0.30 eV (55%) in rev-vdW-DF2, 0.28 eV (51%) in RPBE. RPBE has no dispersion term, so can put a state that dispersion binds, as it does a large adsorbed molecule, far too high. The methods' agreement is therefore also counted without it."}, {"for": ["H"], "about": "Plane-wave PAW DFT on slabs in the DFT code, with no zero-point terms. A learned potential proposed the structures, r²SCAN+rVV10 converged them, and any other method is a single point on those. This sort of step hasn't been checked against measurements. Where 17 of our saddles' energies from the gas were set against experiments, mostly for small molecules on silicon and metals, r²SCAN+rVV10 was off by 0.38 eV on average (70% of their mean size), and too low in 16. On the same structures the error was 0.30 eV (55%) in rev-vdW-DF2, 0.28 eV (51%) in RPBE. RPBE has no dispersion term, so can put a state that dispersion binds, as it does a large adsorbed molecule, far too high. The methods' agreement is therefore also counted without it. A value “on a cluster” is a hybrid's on the slab, corrected to the named method on a cluster that is cut from it, and so isn't independent of that hybrid's."}], "members": [{"member": "Cl", "r²SCAN+rVV10": 3.45, "HSE06-D3(BJ)": 3.54, "rev-vdW-DF2": 3.23, "RPBE": 3.37}, {"member": "H", "note": "Its own record lists a doubt.", "r²SCAN+rVV10": 3.14, "HSE06-D3(BJ)": 3.09, "rev-vdW-DF2": 2.91, "RPBE": 2.92, "ωB97M-V on a cluster": 3.26}, {"member": "none", "note": "Its own record lists a doubt. In one of its states a bare dimer is flat, and the methods disagree on what that costs.", "r²SCAN+rVV10": 2.19, "HSE06-D3(BJ)": 2.43, "rev-vdW-DF2": 2.18, "RPBE": 2.29}], "agreement": {"margin": 0.03, "all methods but RPBE and ωB97M-V on a cluster": {"on_each_member's_sign": {"agree": 3, "disagree": 0}, "on_each_pair's_order": {"agree": 3, "disagree": 0}}, "all methods": {"on_each_member's_sign": {"agree": 3, "disagree": 0}, "on_each_pair's_order": {"agree": 3, "disagree": 0}}, "HSE06-D3(BJ) against r²SCAN+rVV10": {"on_each_member's_sign": {"agree": 3, "disagree": 0}, "on_each_pair's_order": {"agree": 3, "disagree": 0}, "mean_difference": 0.0933, "mean_absolute_difference_as_percent_of_the_mean_size": 4.3, "mean_absolute_difference_in_changes_between_members_as_percent_of_their_mean_size": 23.0}, "rev-vdW-DF2 against r²SCAN+rVV10": {"on_each_member's_sign": {"agree": 3, "disagree": 0}, "on_each_pair's_order": {"agree": 3, "disagree": 0}, "mean_difference": -0.153, "mean_absolute_difference_as_percent_of_the_mean_size": 5.2, "mean_absolute_difference_in_changes_between_members_as_percent_of_their_mean_size": 17.5}, "RPBE against r²SCAN+rVV10": {"on_each_member's_sign": {"agree": 3, "disagree": 0}, "on_each_pair's_order": {"agree": 3, "disagree": 0}, "mean_difference": -0.0667, "mean_absolute_difference_as_percent_of_the_mean_size": 4.6, "mean_absolute_difference_in_changes_between_members_as_percent_of_their_mean_size": 25.4}}}, {"quantity": "the largest rise on the whole way from the reactants to the products, any desorption included, in eV", "methods_and_checks": [{"for": ["Cl", "none"], "about": "Plane-wave PAW DFT on slabs in the DFT code, with no zero-point terms. A learned potential proposed the structures, r²SCAN+rVV10 converged them, and any other method is a single point on those. This sort of step hasn't been checked against measurements. Where 17 of our saddles' energies from the gas were set against experiments, mostly for small molecules on silicon and metals, r²SCAN+rVV10 was off by 0.38 eV on average (70% of their mean size), and too low in 16. On the same structures the error was 0.30 eV (55%) in rev-vdW-DF2, 0.28 eV (51%) in RPBE. RPBE has no dispersion term, so can put a state that dispersion binds, as it does a large adsorbed molecule, far too high. The methods' agreement is therefore also counted without it."}, {"for": ["H"], "about": "Plane-wave PAW DFT on slabs in the DFT code, with no zero-point terms. A learned potential proposed the structures, r²SCAN+rVV10 converged them, and any other method is a single point on those. This sort of step hasn't been checked against measurements. Where 17 of our saddles' energies from the gas were set against experiments, mostly for small molecules on silicon and metals, r²SCAN+rVV10 was off by 0.38 eV on average (70% of their mean size), and too low in 16. On the same structures the error was 0.30 eV (55%) in rev-vdW-DF2, 0.28 eV (51%) in RPBE. RPBE has no dispersion term, so can put a state that dispersion binds, as it does a large adsorbed molecule, far too high. The methods' agreement is therefore also counted without it. A value “on a cluster” is a hybrid's on the slab, corrected to the named method on a cluster that is cut from it, and so isn't independent of that hybrid's."}], "members": [{"member": "Cl", "r²SCAN+rVV10": 3.45, "HSE06-D3(BJ)": 3.54, "rev-vdW-DF2": 3.23, "RPBE": 3.37}, {"member": "H", "note": "Its own record lists a doubt.", "r²SCAN+rVV10": 3.14, "HSE06-D3(BJ)": 3.09, "rev-vdW-DF2": 2.91, "RPBE": 2.92, "ωB97M-V on a cluster": 3.26}, {"member": "none", "note": "Its own record lists a doubt. In one of its states a bare dimer is flat, and the methods disagree on what that costs.", "r²SCAN+rVV10": 2.19, "HSE06-D3(BJ)": 2.43, "rev-vdW-DF2": 2.18, "RPBE": 2.29}], "agreement": {"margin": 0.03, "all methods but RPBE and ωB97M-V on a cluster": {"on_each_member's_sign": {"agree": 3, "disagree": 0}, "on_each_pair's_order": {"agree": 3, "disagree": 0}}, "all methods": {"on_each_member's_sign": {"agree": 3, "disagree": 0}, "on_each_pair's_order": {"agree": 3, "disagree": 0}}, "HSE06-D3(BJ) against r²SCAN+rVV10": {"on_each_member's_sign": {"agree": 3, "disagree": 0}, "on_each_pair's_order": {"agree": 3, "disagree": 0}, "mean_difference": 0.0933, "mean_absolute_difference_as_percent_of_the_mean_size": 4.3, "mean_absolute_difference_in_changes_between_members_as_percent_of_their_mean_size": 23.0}, "rev-vdW-DF2 against r²SCAN+rVV10": {"on_each_member's_sign": {"agree": 3, "disagree": 0}, "on_each_pair's_order": {"agree": 3, "disagree": 0}, "mean_difference": -0.153, "mean_absolute_difference_as_percent_of_the_mean_size": 5.2, "mean_absolute_difference_in_changes_between_members_as_percent_of_their_mean_size": 17.5}, "RPBE against r²SCAN+rVV10": {"on_each_member's_sign": {"agree": 3, "disagree": 0}, "on_each_pair's_order": {"agree": 3, "disagree": 0}, "mean_difference": -0.0667, "mean_absolute_difference_as_percent_of_the_mean_size": 4.6, "mean_absolute_difference_in_changes_between_members_as_percent_of_their_mean_size": 25.4}}}, {"quantity": "the reaction energy, in eV", "methods_and_checks": [{"for": ["Cl", "none"], "about": "Plane-wave PAW DFT on slabs in the DFT code, with no zero-point terms. A learned potential proposed the structures, r²SCAN+rVV10 converged them, and any other method is a single point on those. This sort of step hasn't been checked against measurements. Where 17 of our saddles' energies from the gas were set against experiments, mostly for small molecules on silicon and metals, r²SCAN+rVV10 was off by 0.38 eV on average (70% of their mean size), and too low in 16. On the same structures the error was 0.30 eV (55%) in rev-vdW-DF2, 0.28 eV (51%) in RPBE. RPBE has no dispersion term, so can put a state that dispersion binds, as it does a large adsorbed molecule, far too high. The methods' agreement is therefore also counted without it."}, {"for": ["H"], "about": "Plane-wave PAW DFT on slabs in the DFT code, with no zero-point terms. A learned potential proposed the structures, r²SCAN+rVV10 converged them, and any other method is a single point on those. This sort of step hasn't been checked against measurements. Where 17 of our saddles' energies from the gas were set against experiments, mostly for small molecules on silicon and metals, r²SCAN+rVV10 was off by 0.38 eV on average (70% of their mean size), and too low in 16. On the same structures the error was 0.30 eV (55%) in rev-vdW-DF2, 0.28 eV (51%) in RPBE. RPBE has no dispersion term, so can put a state that dispersion binds, as it does a large adsorbed molecule, far too high. The methods' agreement is therefore also counted without it. A value “on a cluster” is a hybrid's on the slab, corrected to the named method on a cluster that is cut from it, and so isn't independent of that hybrid's."}], "members": [{"member": "Cl", "r²SCAN+rVV10": 1.43, "HSE06-D3(BJ)": 1.4, "rev-vdW-DF2": 1.33, "RPBE": 1.3}, {"member": "H", "note": "Its own record lists a doubt.", "r²SCAN+rVV10": -0.32, "HSE06-D3(BJ)": -0.37, "rev-vdW-DF2": -0.27, "RPBE": -0.35, "ωB97M-V on a cluster": -0.25}, {"member": "none", "note": "Its own record lists a doubt. In one of its states a bare dimer is flat, and the methods disagree on what that costs.", "r²SCAN+rVV10": -0.48, "HSE06-D3(BJ)": -0.48, "rev-vdW-DF2": -0.34, "RPBE": -0.35}], "agreement": {"margin": 0.03, "all methods but RPBE and ωB97M-V on a cluster": {"on_each_member's_sign": {"agree": 3, "disagree": 0}, "on_each_pair's_order": {"agree": 3, "disagree": 0}}, "all methods": {"on_each_member's_sign": {"agree": 3, "disagree": 0}, "on_each_pair's_order": {"agree": 2, "disagree": 0, "too_close_to_tell": 1}}, "HSE06-D3(BJ) against r²SCAN+rVV10": {"on_each_member's_sign": {"agree": 3, "disagree": 0}, "on_each_pair's_order": {"agree": 3, "disagree": 0}, "mean_difference": -0.0267, "mean_absolute_difference_as_percent_of_the_mean_size": 3.6, "mean_absolute_difference_in_changes_between_members_as_percent_of_their_mean_size": 2.6}, "rev-vdW-DF2 against r²SCAN+rVV10": {"on_each_member's_sign": {"agree": 3, "disagree": 0}, "on_each_pair's_order": {"agree": 3, "disagree": 0}, "mean_difference": 0.03, "mean_absolute_difference_as_percent_of_the_mean_size": 13.0, "mean_absolute_difference_in_changes_between_members_as_percent_of_their_mean_size": 12.6}, "RPBE against r²SCAN+rVV10": {"on_each_member's_sign": {"agree": 3, "disagree": 0}, "on_each_pair's_order": {"agree": 2, "disagree": 0, "too_close_to_tell": 1}, "mean_difference": -0.01, "mean_absolute_difference_as_percent_of_the_mean_size": 13.0, "mean_absolute_difference_in_changes_between_members_as_percent_of_their_mean_size": 13.6}}}]}